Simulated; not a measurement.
{"step": "HI* + F* → HF* + I*", "face": "W(110)", "about": "Part of a network of reactions for the thermal atomic layer deposition of W on itself. The slab was cut from the crystal at rev-vdW-DF2's lattice (a = 3.172 Å), and is 6.7 Å thick, with its lowest 50% of atoms held. In rev-vdW-DF2's tests of this slab with Cl, CO and an adatom, a finer k-mesh than the energies' moved an energy of adsorption by up to 0.04 eV (2.1%), a wider cell (where the site was the same) by 0.010 eV (0.5%), and more held layers by 0.02 eV (0.8%), where the percentages are of those energies' mean size.", "method": "Plane-wave PAW DFT in our DFT code. rev-vdW-DF2 made the structures and vibrations, from starts that learned potentials proposed, and r²SCAN+rVV10, optB88-vdW and RPBE are single points on those structures. optB88-vdW is close kin to rev-vdW-DF2, so their agreement shows little, and RPBE has no dispersion, so it binds large fragments too weakly. A star marks what is adsorbed. Each fragment is alone in its cell on a clean face, where a film that grows is crowded and rough. Energies are electronic, with no zero-point energy unless they say so. The slab is W64, with its lowest 32 atoms held, in a cell of 1.14 nm² by 22.5 Å, with a dipole correction. Its k-mesh is 3×3 for structures and 3×3 for energies, which are extrapolated from a Gaussian smearing of 0.2 eV. Each energy had a search for lower electronic states. rev-vdW-DF2's also tested for a magnet, and the other methods have spin only where it found one. Wavenumbers are with the slab held still, so by the reduced mass the stretch of a bond to one of its atoms is too low, by up to about half where that atom is much the lighter. Reactants and products are each at their lowest found, and apart, from runs that aren't among those timed here. Atoms count as bonded within 1.22 times the sum of their covalent radii plus 0.1 Å, and hollows of different stacking aren't told apart.", "search": "The learned potential PET-MAD began 18 scans and 40 guesses with the bonds half made, and refined the lowest, which it also tried at 24 other places. Another learned potential climbed from 32 copies of the lowest tops. DFT tried 4 of the lowest paths, and a lower one may exist. Moves between sites and conformers are taken to be faster than the step. One calculator jumped between all these structures, which is the likely cause of any warning on its trajectory's energy.", "known_errors": ["Against 15 barriers of small molecules on Ru, Rh, Ir and NiAl, derived from measurements (three are those of functionals that match molecular beams, one of them RPBE), the mean absolute error was 0.41 eV (46% of the mean size) in rev-vdW-DF2, 0.50 (55%) in r²SCAN+rVV10, 0.35 (39%) in optB88-vdW and 0.16 (18%) in RPBE. On average rev-vdW-DF2 put the 7 from the gas 0.56 eV (77%) too low, the 5 splittings on the surface 0.29 eV (31%) too low and the 3 recombinations 0.28 eV (22%) too high. In rev-vdW-DF2, 29 differences between them of over 0.2 eV (0.87 on average) were 58% off, and 86% had the right sign. So rev-vdW-DF2 missed our pass mark (0.2 eV and 25%, with differences under 50% off and 85% right in sign). RPBE met it. Trends between faces are barely tested. No measured case had a halogen, a precursor or a large ligand, or was on Mo or a silicide.", "A random 162 steps were searched again on PET-MAD alone, about three times as hard and from another seed. In rev-vdW-DF2 its top was over 0.1 eV lower (about 14% of a typical barrier) in 24, and that much higher in 11. Only 10 of the lower ones were converged saddles that lead to the products, and those were at most 0.5 eV lower.", "As a test of the program alone, VASP made r²SCAN+rVV10 single points on the same structures for 1099 steps of smaller fragments without spin. Its barriers differed from our DFT code's by a mean 0.004 eV (0.6% of their mean size), and by at most 0.03."], "outcome": "The top is a saddle that was converged on DFT's forces, with a negative curvature along its mode. DFT relaxations from its two sides gave the structures before and after it. Those could stop at 0.05 eV/Å, so either may be a shelf and no true minimum.", "top_above_the_reactants_eV": {"rev-vdW-DF2": 0.09, "r²SCAN+rVV10": 0.08, "optB88-vdW": 0.09, "RPBE": 0.14, "range": "0.06 eV, of values near zero (0.01 eV without RPBE)"}, "reaction_energy_eV": {"rev-vdW-DF2": -0.78, "r²SCAN+rVV10": -0.85, "optB88-vdW": -0.73, "RPBE": -0.9, "range": "0.17 eV, 21% of their mean size (0.12 eV without RPBE)", "signs": "agree"}, "rates": {"about": "By transition-state theory, at kT/h over the highest in free energy of the top and the two sides, with no tunnelling, diffusion or count of equivalent paths. Where two fragments meet, a constant is per site, and is to be multiplied by both coverages. The adsorbate's atoms vibrate harmonically on a rigid slab, with imaginary modes and those under 50 cm⁻¹ raised to that, which understates the entropy of what is loosely bound.", "°C": [200, 300, 400], "forward": {"rev-vdW-DF2_zero_point_change_to_the_top_eV": -0.01, "rev-vdW-DF2_prefactor_over_the_top_at_300_°C_per_s": "4.2e+12", "log10_rate_constant_per_s": {"rev-vdW-DF2": [11.8, 11.9, 12.0], "r²SCAN+rVV10": [11.8, 12.0, 12.1], "optB88-vdW": [11.7, 11.9, 12.0], "RPBE": [11.2, 11.5, 11.7], "range": [0.6, 0.5, 0.4], "range_without_RPBE": [0.1, 0.1, 0.1]}}, "backward": {"rev-vdW-DF2_zero_point_change_to_the_top_eV": -0.08, "rev-vdW-DF2_prefactor_over_the_top_at_300_°C_per_s": "7.3e+11", "log10_rate_constant_per_s": {"rev-vdW-DF2": [3.5, 4.9, 5.9], "r²SCAN+rVV10": [2.9, 4.4, 5.5], "optB88-vdW": [4.0, 5.4, 6.3], "RPBE": [1.7, 3.5, 4.7], "range": [2.3, 1.9, 1.6], "range_without_RPBE": [1.1, 1.0, 0.8]}}}, "in_rev-vdW-DF2": {"apart": {"HI*": "I to 2 W", "F*": "F to 2 W", "HF*": "F to 1 W", "I*": "I to 3 W"}, "along_the_path": {"before": {"eV_against_the_top_on_the_structures_mesh": -0.12, "parting_I1–H2_Å": 1.71, "forming_H2–F3_Å": 2.42, "bonded": "I to 2 W; F to 2 W"}, "top": {"eV_against_the_top_on_the_structures_mesh": 0.0, "parting_I1–H2_Å": 1.73, "forming_H2–F3_Å": 1.53, "bonded": "I to 2 W; F to 2 W"}, "after": {"eV_against_the_top_on_the_structures_mesh": -0.79, "parting_I1–H2_Å": 2.58, "forming_H2–F3_Å": 0.95, "bonded": "I to 3 W; F to 1 W"}}, "at_the_top": {"bonds_to_the_slab_Å": {"I1–W(s)": [2.91, 2.92], "F3–W(s)": [2.22, 2.31]}, "own_bonds_Å": {"I1–H2": 1.73}, "bader_charge_e": -0.62, "bader_charges_e": {"I1": -0.06, "H2": 0.16, "F3": -0.72}, "work_function_eV": {"clean": 5.02, "with_it": 4.49}, "d_band_centre_of_the_bonded_atoms_when_clean_eV": 0.0, "largest_move_of_a_slab_atom_Å": 0.07, "wavenumbers_cm-1": "404i 52 62 92 118 267 416 615 1487", "structure_Å": "I1 0.00 0.00 2.58; H2 -0.39 1.68 2.69; F3 -0.71 2.89 1.81; W(s) -1.34 0.08 0.00; W(s) 1.47 0.10 0.05; W(s) -2.21 2.76 0.06; W(s) 0.57 2.73 0.01"}}, "run_times": ["a search for a fragment's poses with the learned potential PET-MAD (66 atoms): 71 s on 16 vCPUs (AMD EPYC).", "a search for a step's saddles with the learned potential PET-MAD (67 atoms): 694 s on 16 vCPUs (Intel Xeon).", "rev-vdW-DF2 search for a saddle and its ends in our DFT code, with the learned potential PET-MAD choosing the steps, 2 runs (67 atoms): 1,282 to 1,560 s each on 16 vCPUs (AMD EPYC, Intel Xeon).", "rev-vdW-DF2 relaxation of a slab in our DFT code (64 atoms): 78 s on 16 vCPUs (Intel Xeon).", "rev-vdW-DF2 single point on a slab in our DFT code, with a search for lower electronic states, 3 runs (64 to 67 atoms): 35 to 495 s each on 16 vCPUs (AMD EPYC, Intel Xeon).", "r²SCAN+rVV10 single point on a slab in our DFT code, with a search for lower electronic states, 2 runs (64 to 67 atoms): 196 to 209 s each on 16 vCPUs (AMD EPYC, Intel Xeon).", "optB88-vdW single point on a slab in our DFT code, with a search for lower electronic states, 2 runs (64 to 67 atoms): 48 to 75 s each on 16 vCPUs (AMD EPYC).", "RPBE single point on a slab in our DFT code, with a search for lower electronic states, 2 runs (64 to 67 atoms): 36 to 96 s each on 16 vCPUs (AMD EPYC, Intel Xeon).", "searches for saddles and their ends with a learned potential, and not DFT (67 atoms): 20 s on one shared H100.", "rev-vdW-DF2 force constants of an adsorbate by finite differences in our DFT code (67 atoms): 585 s on 16 vCPUs (Intel Xeon)."]}